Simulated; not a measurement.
{"formula": "Sc6Sn5", "space_group": "Ibam", "property": "relaxed structure and formation energy", "method": {"name": "r²SCAN", "program": "dft", "known_error": "On alloys and other crystals with few anions or none in our tests, it missed measured formation enthalpies by 0.05 eV per atom and volumes by 1.5% on average. Its competing phases and elements may have used any of our builds. Put on one zero, their energies agreed within 0.13 meV per atom in nine of ten, but about one magnetic run in fifty ended in another state."}, "notes": ["A learned potential took the relaxation's first steps, and DFT finished it. No distortion of lower symmetry was looked for, except any that an order of spins or orbitals brings, so the crystal may be unstable against one.", "The values with spin–orbit coupling rest on a further run, with no atom moved. All the others leave it out.", "The hull is built from a list of measured and predicted phases of these elements, in the same method. Most of those were relaxed by a learned potential and then loosely by DFT, which in a few left the potential's cell as it was.", "In our tests the cohesive energies of 22 transition metals missed by 0.4 eV per atom on average, and a compound carries its elements' errors in proportion.", "The states at the Fermi level are averaged over about 0.1 eV.", "A label such as Sc1 counts that element's sites, in the structure's order.", "The formation energy is relative to hcp Sc (ferromagnetic in r²SCAN, unlike the real metal; the moments lower that metal by about 40 meV per Sc atom) and grey Sn.", "Our list of phases has no other structure of this formula, so none was compared.", "The relaxed crystal is itself among the listed phases, one from the Materials Project.", "r²SCAN puts grey tin, the reference for Sn, about 0.1 eV per atom too far below white tin, the metal (against the real difference in Mehl et al., arXiv:2010.07168). So a metal's formation energy can be about 0.1 eV too high for each Sn atom, as our fit to measured intermetallics also finds, with a wide scatter. That changes its energy above the hull only where elemental Sn is a competing phase."], "values": {"formation_energy_eV_per_atom": -0.729, "energy_above_hull_meV_per_atom": 0, "cohesive_energy_eV_per_atom": 4.41, "band_gap_eV": 0.0, "states_at_fermi_level_per_eV_per_atom": 0.66, "unenhanced_sommerfeld_coefficient_mJ_per_K2_per_mol_of_atoms": 1.55, "density_g_per_cm3": 5.58, "volume_Å3_per_atom": 23.37, "magnetic_order": "none", "formation_energy_with_spin_orbit_eV_per_atom": -0.73, "band_gap_with_spin_orbit_eV": 0.0, "states_at_fermi_level_with_spin_orbit_per_eV_per_atom": 0.65, "dimensions_of_bonding": 3, "is_polar": false, "nearest_neighbours_Å": {"Sc–Sn": 2.85}, "neighbours": {"Sc1": "6 Sn (2 at 2.90, 2 at 2.98 and 2 at 3.10 Å) and 6 Sc (2 at 3.04 and 4 at 3.63 Å)", "Sc2": "7 Sn at 2.87 to 3.37 Å and 7 Sc at 3.63 to 3.68 Å", "Sc3": "7 Sn at 2.85 to 3.30 Å and 5 Sc (2 at 3.63, 2 at 3.65 and 1 at 3.68 Å)", "Sn1": "8 Sc (4 at 3.01 and 4 at 3.27 Å) and 2 Sn at 3.04 Å", "Sn2": "7 Sc at 2.85 to 3.30 Å and 3 Sn (1 at 3.27 and 2 at 3.49 Å)", "Sn3": "9 Sc at 2.85 to 3.37 Å and 2 Sn at 3.58 Å"}, "lowest_mixture_of_other_formulas": [{"formula": "Sc5Sn4", "space_group": "Pnma", "share_of_atoms": 0.818, "formation_energy_eV_per_atom": -0.729, "structure_is_by_analogy": true}, {"formula": "ScSn", "space_group": "I4_1/amd", "share_of_atoms": 0.182, "formation_energy_eV_per_atom": -0.695, "structure_is_by_analogy": true}], "energy_above_that_mixture_meV_per_atom": -6}, "structure": {"cell": {"a": 8.852, "b": 19.078, "c": 6.089}, "sites": [["Sc", "8g", 0, 0.3061, 0.25], ["Sc", "8j", 0.1153, 0.1417, 0], ["Sc", "8j", 0.238, 0.4388, 0], ["Sn", "4a", 0, 0, 0.25], ["Sn", "8j", 0.0969, 0.5728, 0], ["Sn", "8j", 0.1963, 0.7924, 0]], "relaxed_in": "r²SCAN", "before_relaxation": {"source": "a calculated one from the Materials Project", "space_group": "Ibam", "cell": {"a": 8.863, "b": 19.082, "c": 6.111}, "sites": [["Sc", "8g", 0, 0.3062, 0.25], ["Sc", "8j", 0.1156, 0.1413, 0], ["Sc", "8j", 0.239, 0.4387, 0], ["Sn", "4a", 0, 0, 0.25], ["Sn", "8j", 0.0959, 0.5724, 0], ["Sn", "8j", 0.1963, 0.7921, 0]]}}, "notes_on_the_results": {"notes": ["No lower state came from starting with parallel or opposed spins."]}, "run_times": {"relaxation_and_ground_state": ["The learned potential PET-MAD, first guess at the structure, which DFT may not use (22 atoms): 12 s on 4 vCPUs (Intel Xeon).", "r²SCAN single point, 2 runs (22 atoms): 23 s (64 k-points, light settings) and 38 s (24 k-points, spin-polarised) on 4 vCPUs (AMD EPYC).", "r²SCAN single point, 13 runs: from 14 s to 30 s (both of those: 22 atoms, 64 k-points, spin-polarised, light settings) on 16 vCPUs (AMD EPYC), summing to 4.5 min.", "r²SCAN relaxation (22 atoms, 72 k-points, 4 steps): 23 s on 16 vCPUs (AMD EPYC).", "r²SCAN single point with band energies (22 atoms, 96 k-points, bands at 96 k-points): 28 s on 16 vCPUs (AMD EPYC).", "r²SCAN single point with density of states (22 atoms, 48 k-points, 384-point k-mesh for the density of states): 15 s on 16 vCPUs (AMD EPYC).", "r²SCAN+SOC single point with density of states (22 atoms, 48 k-points, 384-point k-mesh for the density of states): 68 s on 16 vCPUs (AMD EPYC).", "Together these used 1.9 vCPU-hours."]}}